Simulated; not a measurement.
{"formula": "Mo3O4(PO4)3", "space_group": "P-1", "property": "Bader charges", "method": {"name": "r²SCAN+U (U = 2.7 eV on Mo), with Bader's analysis of the density", "program": "our DFT code", "known_error": "In our tests on over 100 crystals, our DFT code's and VASP's mean charges of an element differed by 0.01 e in the median, and by about 0.3 e at most, in perchlorates, where our DFT code's match a calculation with all the electrons."}, "notes": ["Sites are numbered by element in the order of the structure's list, and are given only where an element's atoms differ by 0.05 e or more.", "A Bader charge is not an oxidation state: in a salt it's usually smaller, and in an alloy it also counts how the atoms share the space.", "Our own script averages the atoms' charges, and gives any maximum of the density on a bond between two like atoms of a non-metal or metalloid to those atoms.", "The remaining notes are on the crystal's structure and ground state.", "The gap in r²SCAN+U may be too narrow, but a U on Mo or W can also open a gap in a crystal that is really a metal.", "r²SCAN+U can choose the wrong magnetic order, or give one to a crystal that really has none.", "A U can give moments to a compound with one d electron that really has none, as it does the metal SrVO₃, and VO₂, whose ions really pair."], "caution": "The crystal's structure or ground state is in some doubt; see the notes after the results.", "values": {"mean_charges_e": {"Mo": 2.85, "P": 3.9, "O": -1.27}, "charges_of_unlike_sites_e": {"Mo1": 2.87, "Mo2": 2.72, "Mo3": 2.95, "O1": -1.4, "O2": -0.72, "O3": -1.47, "O4": -0.95, "O5": -1.45, "O6": -1.34, "O7": -0.81, "O8": -1.48, "O9": -1.41, "O10": -1.47, "O11": -1.46, "O12": -1.4, "O13": -1.35, "O14": -0.68, "O15": -1.41, "O16": -1.45}, "mean_basin_volumes_Å3": {"Mo": 9.5, "P": 2.7, "O": 15.8}}, "structure": {"cell": {"a": 6.468, "b": 7.778, "c": 12.512, "alpha": 79.87, "beta": 77.28, "gamma": 81.47}, "sites": [["Mo", "2i", 0.0321, 0.1901, 0.1566], ["Mo", "2i", 0.1963, 0.2066, 0.5312], ["Mo", "2i", 0.4046, 0.7457, 0.1621], ["P", "2i", 0.048, 0.4888, 0.3165], ["P", "2i", 0.3131, 0.8478, 0.425], ["P", "2i", 0.4414, 0.8505, 0.8889], ["O", "2i", 0.0354, 0.6448, 0.7369], ["O", "2i", 0.0628, 0.2854, 0.025], ["O", "2i", 0.1196, 0.7536, 0.4797], ["O", "2i", 0.1307, 0.9704, 0.155], ["O", "2i", 0.1441, 0.3973, 0.6291], ["O", "2i", 0.175, 0.6091, 0.2156], ["O", "2i", 0.1553, 0.036, 0.6327], ["O", "2i", 0.2001, 0.4035, 0.3909], ["O", "2i", 0.2746, 0.8278, 0.824], ["O", "2i", 0.2659, 0.0471, 0.4096], ["O", "2i", 0.3396, 0.2281, 0.1646], ["O", "2i", 0.3749, 0.7575, 0.0089], ["O", "2i", 0.3905, 0.7975, 0.305], ["O", "2i", 0.3904, 0.4105, 0.8419], ["O", "2i", 0.4347, 0.0481, 0.8938], ["O", "2i", 0.4912, 0.7799, 0.4882]], "relaxed_in": "r²SCAN+U (U = 2.7 eV on Mo)", "starting_structure": "a calculated one from the Materials Project"}, "ground_state": {"method": "r²SCAN+U", "program": "our DFT code", "energy_above_hull_meV_per_atom": 15, "magnetic_order": "ferromagnetic", "kind_of_order_is_decided_in_this_method": false}, "notes_on_the_results": {"notes": ["The basins leave out 4% of the cell, where the density is under 0.001 electrons per bohr³.", "The remaining notes are on the crystal's structure and ground state.", "The magnetic order is undecided, since the lowest states are too close to rank with confidence.", "The gap depends on the order: in r²SCAN+U and on the same k-points, another state, with opposed spins and no net moment, has a gap that is 0.14 eV wider."]}, "run_times": {"this_property": ["Our DFT code, r²SCAN+U single point with Bader charges (44 atoms, 90 k-points, spin-polarised): 96 s on 16 vCPUs (AMD EPYC)."]}}